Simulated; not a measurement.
{"formula": "Mg2SnSiP4", "space_group": "I-4", "property": "Pockels effect", "method": {"name": "r²SCAN perturbation theory for χ⁽²⁾, the Raman tensors, the Born charges and the vibrations at Γ, in a clamped cell at 0 K and at low optical frequency", "program": "The DFT code, with our own scripts for combining those by Veithen, Gonze and Ghosez's formula", "known_error": "In our tests on ten bulk crystals with gaps over 1.5 eV in r²SCAN, a main entry was typically 16% from the measured one and 0.6 to 1.3 times it, but three or four times off against films of AlN and GaN, and other entries were rougher."}, "notes": ["r is in Voigt's notation, with x, y and z along a, b and c. Symmetry gives the entries that aren't listed, and all change sign in the inverted crystal.", "Each largest value is over all polarisations of the light and directions of the field. The field's sense, which isn't given, is the one that makes r positive, and its parts' signs follow that.", "A field E changes the refractive index n by −n³rE/2.", "The values leave out spin–orbit coupling.", "The remaining notes are on the crystal's structure and ground state.", "The gap in r²SCAN is typically 20 to 30% too narrow, by our tests."], "values": {"largest_r_pm_per_V": 3.3, "largest_n3r_pm_per_V": 74.1, "largest_n3r_over_the_permittivity_along_the_field_pm_per_V": 7.08, "of_the_largest_r": {"light_polarised": "at θ = 55° from z and φ = 37° from x", "field": "at θ = 53° from z and φ = 35° from x", "electrons_part_pm_per_V": 3.61, "ions_part_pm_per_V": -0.31, "clamped_permittivity_along_the_field": 10.5, "vibrations_that_give_most": [{"frequency_cm-1": 352, "part_pm_per_V": -0.26, "kinetic_energy": "62% on P and 33% on Mg"}, {"frequency_cm-1": 110, "part_pm_per_V": 0.15, "kinetic_energy": "41% on P, 27% on Mg and 26% on Sn"}, {"frequency_cm-1": 295, "part_pm_per_V": -0.12, "kinetic_energy": "35% on P, 31% on Mg, 21% on Sn and 14% on Si"}]}, "r_pm_per_V": {"r63": 2.79, "r41": 2.7, "r51": 0.86, "r13": 0.81}, "electrons_parts_pm_per_V": {"r63": 3.11, "r41": 2.92, "r51": 0.9, "r13": 0.96}, "ions_parts_pm_per_V": {"r63": -0.32, "r41": -0.22, "r51": -0.04, "r13": -0.15}, "refractive_indices_for_light_polarised": {"across c": 2.791, "along c": 2.882}}, "structure": {"cell": {"a": 5.8, "c": 10.888}, "sites": [["Mg", "2a", 0, 0, 0], ["Mg", "2c", 0, 0.5, 0.25], ["Sn", "2b", 0, 0, 0.5], ["Si", "2d", 0, 0.5, 0.75], ["P", "8g", 0.2287, 0.273, 0.8661]], "relaxed_in": "r²SCAN", "starting_structure": "a calculated one from the Open Quantum Materials Database"}, "ground_state": {"method": "r²SCAN", "program": "dft", "energy_above_hull_meV_per_atom": 4, "magnetic_order": "none"}, "notes_on_the_results": {"notes": ["The electrons' response keeps r²SCAN's own gap, which is about 2.0 eV on its k-mesh, though a mesh can miss the band edges. The cell is clamped, as above its acoustic resonances, so the part that a piezoelectric strain adds is left out.", "The product n³r is largest for about the same light and field as r.", "The ratio of n³r to the clamped permittivity along the field is largest for about the same light and field as r."]}, "run_times": {"this_property": ["r²SCAN DFPT Raman tensors and χ⁽²⁾ with their ground state (8 atoms, 4×4×4 k-mesh, 6×6×6 k-mesh for the density and further k-points of its own for the field's response): 58 s on 16 vCPUs (AMD EPYC).", "r²SCAN DFPT Γ-point phonons, permittivity and Born charges with their ground state (8 atoms, 75 k-points, 75-point k-mesh for the density and further k-points of its own for the field's response): 23 s on 16 vCPUs (AMD EPYC).", "Together these used 22 vCPU-minutes."]}}